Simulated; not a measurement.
{"material": "amorphous Mg₀.₈Sn₀.₂O₁.₂ on GaN", "family": "amorphous insulators on GaN and silicon carbide", "design": {"channel": "GaN", "host": "Mg", "guest": "Sn", "share": 0.2, "nitrogen": 0}, "what": "one cell of amorphous Mg₀.₈Sn₀.₂O₁.₂", "formula": "Mg44Sn11O66", "method": "Quenched from the melt with the learned potential PET-MAD, which also gave the vibrations, and relaxed with its cell in r²SCAN (our DFT code). The gap with vibrations is from one snapshot, so its difference from the gap at rest is noisy. A gap is at Γ. It passes over one filled level for every 20 anions, and up to as many empty ones that are spread over fewer than ten atoms. The optical permittivity is from r²SCAN in VASP.", "check_against_measurements": {"summary": "Barriers for holes were compared with 18 photoemission values from three groups, mostly of simple oxides on GaN. A change of insulator within one group's values was 0.63 eV off, against 1.03 eV for predicting no change, but among the metal oxides alone it was hardly better than predicting no change. Barriers for electrons failed the same check (1.6 eV off, no better than no change), and oxynitrides, the interface's own dipole and the other properties are unchecked.", "properties": {"barrier for holes": {"bar": "missed, with an error in a change of 0.63 eV, where 0.5 was allowed and predicting no change gives 1.03", "least_change_taken_as_resolved": "0.65 eV"}}, "failed": {"barrier for electrons": "an error in a change of 1.63 eV, against a bar of 0.50 and 1.60 for predicting no change"}}, "known_limit": "Against 12 measured cases on GaN and SiC, ten of this method's conduction edges were within about 0.8 eV, as often high as low. MgO's was about 3 eV too low, and that of an oxide of Al and Ti 1.5 eV too high. So a change in the barrier for electrons between insulators was no better than predicting none.", "caveats": ["By our own rule, a cell is partly crystallised if its cations' strongest Bragg peak is over half a perfect crystal's. Glassy ones have 0.15 to 0.4 of it, and some lie between.", "The hybrid's gaps of these glasses can miss those of real films by about 2 eV either way. Silica's is 9.9 eV against a measured 8.9 (Afanas'ev and Stesmans, 2000), and MgO's barriers on GaN are 2.3 eV for holes and 0.1 for electrons, against a measured 1.2 and 2.8 (Supardan and colleagues, 2019)."], "quench_ps": 13.8, "partly_crystallised": false, "density_g_cm3": 4.033, "optical_permittivity_zz": 3.221, "gap_ev": {"r2scan": 2.839, "hse06": 3.844, "dielectric_dependent_pbe0": 5.154, "dielectric_dependent_pbe0_with_vibrations": 4.814}, "cations": {"Mg": {"anions_around": 4.773, "median_bond_angstrom": 2.027}, "Sn": {"anions_around": 5.909, "median_bond_angstrom": 2.077}}, "largest_force_left_ev_angstrom": 0.027, "structure_from_learned_potential": {"lattice_angstrom": [[11.229, 0.0, 0.0], [0.0, 11.229, 0.0], [0.0, 0.0, 11.229]], "sites_fractional": [["Sn", 0.1791, 0.9884, 0.7615], ["Mg", 0.7999, 0.8099, 0.1359], ["Mg", 0.1313, 0.1158, 0.5156], ["Mg", 0.6213, 0.2493, 0.0926], ["Mg", 0.8303, 0.8574, 0.3854], ["O", 0.0007, 0.5007, 0.5406], ["O", 0.4316, 0.2646, 0.5272], ["O", 0.8276, 0.2419, 0.2305], ["Sn", 0.8996, 0.9279, 0.6565], ["Mg", 0.535, 0.2669, 0.3862], ["O", 0.623, 0.4123, 0.3957], ["Mg", 0.8781, 0.3556, 0.9156], ["O", 0.517, 0.047, 0.6496], ["O", 0.8994, 0.7312, 0.261], ["Mg", 0.9219, 0.6508, 0.6409], ["Mg", 0.4477, 0.9763, 0.7945], ["O", 0.4449, 0.9552, 0.4415], ["Mg", 0.5012, 0.4894, 0.2734], ["O", 0.9128, 0.9233, 0.0591], ["Mg", 0.7168, 0.09, 0.8965], ["O", 0.6411, 0.1217, 0.3853], ["O", 0.5859, 0.2127, 0.9142], ["O", 0.2582, 0.1047, 0.6469], ["Sn", 0.0075, 0.3538, 0.4346], ["O", 0.6348, 0.861, 0.1569], ["O", 0.2598, 0.1255, 0.3887], ["Mg", 0.9629, 0.1319, 0.8316], ["O", 0.653, 0.3086, 0.6791], ["Mg", 0.9316, 0.61, 0.3993], ["O", 0.2709, 0.337, 0.0202], ["O", 0.5045, 0.1309, 0.1671], ["Sn", 0.6186, 0.669, 0.5089], ["Mg", 0.6994, 0.4267, 0.5517], ["O", 0.1047, 0.6668, 0.3781], ["O", 0.1773, 0.7807, 0.1138], ["O", 0.5925, 0.9454, 0.8917], ["O", 0.7597, 0.6444, 0.0703], ["O", 0.3805, 0.3311, 0.7503], ["Mg", 0.6104, 0.9813, 0.5012], ["Mg", 0.7474, 0.3967, 0.2777], ["O", 0.8642, 0.1861, 0.9597], ["Sn", 0.3242, 0.4482, 0.8795], ["Mg", 0.2021, 0.5567, 0.6422], ["Mg", 0.2769, 0.3219, 0.4321], ["Mg", 0.0683, 0.5392, 0.9203], ["Sn", 0.8767, 0.0902, 0.1117], ["Mg", 0.4084, 0.8444, 0.5765], ["Mg", 0.5071, 0.2159, 0.6865], ["Mg", 0.6642, 0.8392, 0.7714], ["O", 0.9681, 0.68, 0.9736], ["O", 0.0419, 0.1646, 0.1303], ["Sn", 0.8221, 0.1401, 0.3881], ["O", 0.1224, 0.9166, 0.3488], ["Mg", 0.2617, 0.3974, 0.1863], ["O", 0.0772, 0.9634, 0.5951], ["O", 0.8288, 0.9986, 0.2727], ["Mg", 0.1163, 0.0846, 0.2739], ["Mg", 0.2871, 0.6169, 0.3957], ["O", 0.3081, 0.5543, 0.233], ["O", 0.7375, 0.4591, 0.9147], ["O", 0.9276, 0.5427, 0.784], ["O", 0.2891, 0.4852, 0.509], ["Mg", 0.4258, 0.4333, 0.6007], ["Mg", 0.3829, 0.0947, 0.5245], ["O", 0.5565, 0.7778, 0.644], ["Mg", 0.0154, 0.8449, 0.9487], ["Mg", 0.6164, 0.533, 0.0372], ["O", 0.1803, 0.8774, 0.9079], ["O", 0.8266, 0.7813, 0.7377], ["O", 0.3794, 0.8399, 0.2028], ["O", 0.6227, 0.4082, 0.1565], ["Sn", 0.3308, 0.6721, 0.1053], ["O", 0.245, 0.0611, 0.148], ["Mg", 0.6098, 0.368, 0.8397], ["O", 0.239, 0.5886, 0.9665], ["Mg", 0.7955, 0.2156, 0.6606], ["Mg", 0.2158, 0.2621, 0.7207], ["O", 0.1086, 0.705, 0.6602], ["Sn", 0.81, 0.6271, 0.8936], ["Sn", 0.1138, 0.7996, 0.5039], ["O", 0.6608, 0.8194, 0.4131], ["O", 0.4929, 0.6389, 0.3841], ["Mg", 0.3581, 0.1596, 0.2414], ["O", 0.3204, 0.8769, 0.7233], ["Mg", 0.3057, 0.9099, 0.3482], ["Mg", 0.6329, 0.0222, 0.2254], ["O", 0.9206, 0.2834, 0.7565], ["Mg", 0.0689, 0.783, 0.2475], ["O", 0.1312, 0.3501, 0.3007], ["Mg", 0.1978, 0.1751, 0.0095], ["O", 0.9776, 0.4402, 0.04], ["O", 0.8027, 0.0588, 0.7448], ["O", 0.9297, 0.7917, 0.5176], ["O", 0.836, 0.2928, 0.4969], ["Mg", 0.5159, 0.0739, 0.0027], ["O", 0.1225, 0.2899, 0.5635], ["O", 0.3584, 0.0424, 0.9363], ["Mg", 0.2748, 0.7372, 0.8299], ["O", 0.781, 0.5925, 0.517], ["O", 0.3922, 0.7841, 0.9665], ["O", 0.3437, 0.5938, 0.7475], ["O", 0.1393, 0.1492, 0.8453], ["Mg", 0.5383, 0.7694, 0.2681], ["O", 0.5088, 0.6419, 0.1278], ["O", 0.0028, 0.1602, 0.3967], ["O", 0.3904, 0.3275, 0.2887], ["Mg", 0.5679, 0.7918, 0.0103], ["O", 0.9115, 0.4638, 0.2944], ["O", 0.7007, 0.0855, 0.0762], ["Mg", 0.9122, 0.5819, 0.1361], ["O", 0.6415, 0.6959, 0.8716], ["Sn", 0.2896, 0.9175, 0.0513], ["O", 0.5684, 0.533, 0.6233], ["Mg", 0.5174, 0.6174, 0.7695], ["O", 0.0, 0.9565, 0.8056], ["Mg", 0.0068, 0.4099, 0.6916], ["Mg", 0.9909, 0.3307, 0.1768], ["O", 0.4975, 0.4896, 0.9051], ["O", 0.8061, 0.0025, 0.5162], ["O", 0.157, 0.4357, 0.7836], ["O", 0.2888, 0.7778, 0.4744]]}, "structure_after_r2scan": {"lattice_angstrom": [[11.422, 0.102, 0.077], [0.102, 11.1, 0.023], [0.077, 0.023, 11.144]], "sites_fractional": [["Sn", 0.179, 0.9866, 0.7603], ["Mg", 0.799, 0.8133, 0.1379], ["Mg", 0.1322, 0.1144, 0.5146], ["Mg", 0.6164, 0.2511, 0.0896], ["Mg", 0.8298, 0.8568, 0.3885], ["O", 0.9956, 0.4991, 0.5376], ["O", 0.432, 0.2629, 0.5281], ["O", 0.8307, 0.2427, 0.2325], ["Sn", 0.901, 0.9255, 0.6583], ["Mg", 0.5338, 0.2678, 0.3853], ["O", 0.6215, 0.4135, 0.3955], ["Mg", 0.8802, 0.3595, 0.9092], ["O", 0.5156, 0.0445, 0.6501], ["O", 0.9013, 0.7323, 0.2606], ["Mg", 0.923, 0.6459, 0.6406], ["Mg", 0.4476, 0.9664, 0.7929], ["O", 0.4465, 0.9502, 0.4397], ["Mg", 0.5016, 0.4949, 0.2724], ["O", 0.9082, 0.9251, 0.0543], ["Mg", 0.7164, 0.0897, 0.8992], ["O", 0.6429, 0.1224, 0.3843], ["O", 0.584, 0.214, 0.9121], ["O", 0.256, 0.1026, 0.645], ["Sn", 0.0055, 0.3511, 0.433], ["O", 0.6346, 0.8619, 0.1603], ["O", 0.2613, 0.1197, 0.3879], ["Mg", 0.9633, 0.1304, 0.8324], ["O", 0.6542, 0.3041, 0.6789], ["Mg", 0.932, 0.6091, 0.3985], ["O", 0.269, 0.3377, 0.0215], ["O", 0.5019, 0.131, 0.1639], ["Sn", 0.6198, 0.6672, 0.5105], ["Mg", 0.6999, 0.4236, 0.551], ["O", 0.1036, 0.6653, 0.3771], ["O", 0.1822, 0.7811, 0.1163], ["O", 0.5918, 0.9452, 0.8933], ["O", 0.762, 0.6462, 0.0711], ["O", 0.3788, 0.3292, 0.7507], ["Mg", 0.6087, 0.9804, 0.5015], ["Mg", 0.7466, 0.3978, 0.2761], ["O", 0.862, 0.1897, 0.958], ["Sn", 0.3268, 0.4474, 0.881], ["Mg", 0.2072, 0.5585, 0.6473], ["Mg", 0.2763, 0.3217, 0.4358], ["Mg", 0.0703, 0.5387, 0.9198], ["Sn", 0.8748, 0.0937, 0.1116], ["Mg", 0.4066, 0.8346, 0.5731], ["Mg", 0.5095, 0.214, 0.6907], ["Mg", 0.6647, 0.8371, 0.7724], ["O", 0.9691, 0.6802, 0.9732], ["O", 0.0384, 0.1631, 0.1278], ["Sn", 0.8225, 0.1388, 0.3893], ["O", 0.1205, 0.9175, 0.3467], ["Mg", 0.2617, 0.3996, 0.1884], ["O", 0.0762, 0.9634, 0.5939], ["O", 0.832, 0.9975, 0.2731], ["Mg", 0.115, 0.0862, 0.2721], ["Mg", 0.2818, 0.6172, 0.3955], ["O", 0.3135, 0.5554, 0.2342], ["O", 0.7383, 0.4606, 0.9119], ["O", 0.9292, 0.5383, 0.7858], ["O", 0.2902, 0.4857, 0.5107], ["Mg", 0.427, 0.4344, 0.6006], ["Mg", 0.3843, 0.0922, 0.5268], ["O", 0.5546, 0.7759, 0.6488], ["Mg", 0.0153, 0.845, 0.9476], ["Mg", 0.6187, 0.5366, 0.0347], ["O", 0.1797, 0.8785, 0.9098], ["O", 0.827, 0.7779, 0.7425], ["O", 0.3789, 0.8458, 0.2009], ["O", 0.623, 0.4093, 0.1558], ["Sn", 0.335, 0.6742, 0.1053], ["O", 0.2436, 0.0671, 0.1455], ["Mg", 0.6139, 0.3706, 0.8383], ["O", 0.2413, 0.5896, 0.9676], ["Mg", 0.7978, 0.2137, 0.661], ["Mg", 0.2174, 0.2613, 0.7215], ["O", 0.1058, 0.7025, 0.6596], ["Sn", 0.8126, 0.6292, 0.8937], ["Sn", 0.1113, 0.7996, 0.5026], ["O", 0.6637, 0.8198, 0.4175], ["O", 0.494, 0.6441, 0.3885], ["Mg", 0.3568, 0.1604, 0.2391], ["O", 0.3194, 0.8728, 0.7218], ["Mg", 0.3027, 0.9163, 0.3491], ["Mg", 0.6313, 0.0254, 0.2248], ["O", 0.9243, 0.2807, 0.75], ["Mg", 0.0689, 0.7835, 0.2461], ["O", 0.1297, 0.3485, 0.2974], ["Mg", 0.1894, 0.1799, 0.0098], ["O", 0.9771, 0.4396, 0.0371], ["O", 0.8041, 0.0563, 0.7483], ["O", 0.9299, 0.7903, 0.5198], ["O", 0.8346, 0.2923, 0.4962], ["Mg", 0.5099, 0.077, 0.9975], ["O", 0.1249, 0.2911, 0.5606], ["O", 0.3585, 0.0405, 0.9316], ["Mg", 0.277, 0.7361, 0.8346], ["O", 0.78, 0.591, 0.5176], ["O", 0.3943, 0.7846, 0.9645], ["O", 0.3466, 0.5938, 0.7472], ["O", 0.1368, 0.1491, 0.8456], ["Mg", 0.534, 0.7775, 0.2735], ["O", 0.51, 0.644, 0.1296], ["O", 0.0024, 0.1599, 0.3981], ["O", 0.3887, 0.3275, 0.2901], ["Mg", 0.5678, 0.7937, 0.0135], ["O", 0.9099, 0.4637, 0.2923], ["O", 0.7023, 0.0899, 0.0788], ["Mg", 0.9128, 0.5837, 0.1353], ["O", 0.6418, 0.6937, 0.8748], ["Sn", 0.2884, 0.9203, 0.0502], ["O", 0.5689, 0.5303, 0.6258], ["Mg", 0.5179, 0.6195, 0.7718], ["O", 0.0021, 0.9546, 0.8041], ["Mg", 0.0131, 0.4077, 0.689], ["Mg", 0.9898, 0.3314, 0.1753], ["O", 0.4968, 0.4884, 0.9068], ["O", 0.8064, 0.0027, 0.5189], ["O", 0.1593, 0.4367, 0.7836], ["O", 0.2841, 0.7792, 0.4725]]}, "run_times": ["r²SCAN and HSE06 on the channel's crystal in our DFT code (4 atoms): 11 s on 16 vCPUs (Intel Xeon).", "melt, quench and vibrations of the glass with PET-MAD, 6 runs (121 atoms): 2,521 to 2,920 s each on 4 vCPUs (AMD EPYC).", "r²SCAN relaxation of the glass in our DFT code, 6 runs (121 atoms): 97 to 384 s each on 16 vCPUs (AMD EPYC, Intel Xeon).", "levels of the glass in our DFT code, once with HSE06 and twice with dielectric-dependent PBE0, 6 runs (121 atoms): 263 to 393 s each on 16 vCPUs (AMD EPYC).", "melt and quench of the insulator on the channel with PET-MAD, 10 runs (309 atoms): 650 to 1,788 s each on 16 vCPUs (AMD EPYC, Intel Xeon).", "r²SCAN relaxation of the stack in our DFT code, 10 runs (399 atoms): 354 to 1,580 s each on 16 vCPUs (AMD EPYC, Intel Xeon)."]}